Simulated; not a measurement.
{"formula": "Sc2Te3", "space_group": "Fddd", "property": "point defect", "of": {"defect": "Mg on Sc's site", "site": ["Sc", "16g", 0.125, 0.125, 0.3746]}, "method": {"name": "HSE06 supercell at one k-point, with the atoms relaxed from where r²SCAN+rVV10 left them after a search in PBEsol, and corrected for its size, with r²SCAN+rVV10's changes of energy in a larger supercell of 120 atoms", "program": "VASP 6.6.1, with our DFT code for the band gap and the permittivities, and pydefect 0.10.1 for the correction", "known_error": "Only two deep acceptors' levels were checked, which were 0.06 and 0.13 eV deeper than measured; those tests had no larger supercell and no relaxation in the hybrid."}, "notes": ["Only the nearest neighbours are listed, so longer bonds may be left out. An element's sites are numbered in the order in which the structure lists them.", "A shallow level's depth isn't the hybrid's own, since the model takes its mass and permittivity from the study in r²SCAN.", "The remaining notes are on the crystal's structure and ground state.", "With spin–orbit coupling a gap in r²SCAN+rVV10 is usually too narrow, so it needn't be nearer the real one than the gap without."], "caution": "Some of these results are doubtful; see the notes after them.", "values": {"host_band_gap_eV": 0.61, "stable_charges": [0, -1], "transition_levels": [{"charges": "0/-1", "above_valence_band_eV": 0.0, "below_conduction_band_eV": 0.61, "kind": "shallow acceptor"}]}, "structure": {"origin_choice": 2, "cell": {"a": 8.255, "b": 11.661, "c": 24.681}, "sites": [["Sc", "16g", 0.125, 0.125, 0.0428], ["Sc", "16g", 0.125, 0.125, 0.3746], ["Te", "16e", 0.378, 0.125, 0.125], ["Te", "32h", 0.1247, 0.3749, 0.5419]], "relaxed_in": "r²SCAN+rVV10", "starting_structure": "a measured one from the Crystallography Open Database"}, "ground_state": {"method": "r²SCAN+rVV10", "program": "our DFT code", "energy_above_hull_meV_per_atom": 0, "magnetic_order": "none"}, "notes_on_the_results": {"notes": ["Charges from +1 to −1 were calculated, in a supercell of 60 atoms whose images lie 11.7 Å apart. There, at one mean-value k-point, away from Γ, VASP relaxed 34 defect structures with PBEsol, and then, with r²SCAN+rVV10, the best at each charge that the defect held. A relaxation stops, often at its first step in the second functional, once it is predicted to gain under 4 meV more in the first or 8 meV in the second, and that gain is counted. One that runs out of steps may have up to 50 meV left. The size correction (after Kumagai and Oba) uses a static permittivity of 22 to 23 by axis, from our DFT code's perturbation theory with r²SCAN. That functional gives this crystal a direct gap of only 0.26 eV, so the permittivity is a rough one, from a coarse k-mesh that avoids the points of high symmetry. Each of two sites of Sc had its own search through the charges. The numbers here are for the site Sc2, on which the defect costs least in r²SCAN+rVV10, to within 0.05 eV, at a charge of −1.", "VASP then relaxed the perfect cell and two of the defect's structures in HSE06, on the same lattice but without dispersion forces. The perfect cell's atoms moved by up to 0.02 Å, which gained 0.02 eV, and the defect's structures were given the same moves beforehand. The valence-band top is the perfect cell's highest level, moved by r²SCAN's step from its k-point to the true top. The gap of 0.61 eV is HSE06's by our DFT code on r²SCAN's structure, plus the 0.01 eV by which relaxing widened it at the cell's k-point. Spin–orbit coupling is left out, and may narrow that gap by up to a few tenths of an eV.", "With r²SCAN+rVV10, VASP also relaxed the states that are stable or nearly so in a larger supercell, of 120 atoms whose images lie 16.0 Å apart, and corrected them likewise. That changed their energies by +0.01 eV at −1. HSE06 wasn't run in that cell, and its energies at those charges are given the same changes.", "As the Fermi level rises through the gap, the defect's charge goes from 0 to −1. (0/−1) is shallow: no deeper state of its hole was found, and a hydrogen-like model with a calculated band mass of 0.28 free-electron masses binds it by under 0.01 eV. No positive state was found to be stable in the gap.", "Counting from the valence-band top, the study from r²SCAN+rVV10's energies, in HSE06's gap of 0.60 eV on r²SCAN's structure, has (0/−1) shallow, under 0.01 eV from the valence-band top by a hydrogen-like model.", "At a charge of −1, it has 6 Te at 2.88 to 2.96 Å, where Sc had 6 Te at 2.89 to 2.92 Å.", "In HSE06 some of the charge is in a band at a charge of 0, so that state is left out.", "The defect's own relaxation in HSE06 gained 0.00 eV at −1.", "The levels on the other site are only for information, and are from r²SCAN+rVV10's energies in the first supercell, counted from HSE06's valence-band top. On Sc1 it costs 0.11 eV more in mid-gap, and has (0/−1) shallow, under 0.01 eV from the valence-band top by a hydrogen-like model.", "These further numbers aren't settled. A state at a charge of 0 isn't counted, since some of the charge is in a band. If it is counted, then by HSE06's own states, at 0 and −1, (0/−1) lies 0.15 eV inside the valence band. The energy of so spread a hole depends on the cell. At its one k-point, the perfect crystal's highest filled level lies 0.33 eV below the valence-band top, and the hole gains up to 0.07 eV by exchange with itself.", "Another form of this crystal is 1 meV per atom lower, so this one may be unstable to a distortion that this supercell can't hold.", "The remaining notes are on the crystal's structure and ground state.", "In r²SCAN+rVV10, a gap as narrow as this crystal's is often half the real one, or less."]}, "run_times": {"this_property": ["Our DFT code, r²SCAN single point (20 atoms, 25 k-points): 12 s on 4 vCPUs (AMD EPYC).", "Our DFT code, r²SCAN single point (20 atoms, 96 k-points): 12 s on 16 vCPUs (AMD EPYC).", "Our DFT code, r²SCAN single point with band energies, 2 runs (20 atoms, 48 k-points): 14 s (bands at 18 k-points) and 26 s (bands at 63 k-points) on 16 vCPUs (AMD EPYC).", "Our DFT code, HSE06 single point with band energies, 2 runs (20 atoms, 32 k-points): 2.6 min (bands at 4 k-points) and 3.7 min (bands at 1 k-point) on 32 vCPUs (AMD EPYC).", "Our DFT code, r²SCAN single point with band energies (20 atoms, 32 k-points, bands at 4 k-points): 3 s on one H100 GPU.", "Our DFT code, r²SCAN DFPT permittivity and Born charges with their ground state (20 atoms, 15 k-points): 76 s on one H100 GPU.", "Our DFT code, r²SCAN DFPT Γ-point phonons with their ground state (20 atoms, 15 k-points): 39 min on 16 vCPUs (AMD EPYC).", "pydefect, finite-size charge corrections, 34 runs: 2 to 4 s each on 4 vCPUs, summing to 79 s.", "Its runs, timed or not, include those on the perfect crystal, and the semilocal search for the defect's structures."]}}